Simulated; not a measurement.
{"step": "Al(C2H5)Cl* → Al(C2H5)* + Cl*", "face": "IrAl(110)", "about": "Part of a network of reactions for the thermal atomic layer deposition of IrAl on itself. The slab was cut from the crystal at rev-vdW-DF2's lattice (a = 3.006 Å), and is 6.5 Å thick, with its lowest 50% of atoms held and Al and Ir outermost. In rev-vdW-DF2 it had the lowest surface energy, by only 1 to 3%, of 8 endings of 5 low-index faces that aren't polar, each in its smallest cell, at chemical potentials midway between those of the film's equilibria with its two neighbouring solids. In rev-vdW-DF2's tests of this slab with Cl, CO and an adatom, a finer k-mesh than the energies' moved an energy of adsorption by up to 0.04 eV (2.2%), a wider cell (where the site was the same) by 0.02 eV (1.0%), and more held layers by 0.08 eV (4.1%), where the percentages are of those energies' mean size.", "method": "Plane-wave PAW DFT in our DFT code. rev-vdW-DF2 made the structures and vibrations, from starts that learned potentials proposed, and r²SCAN+rVV10, optB88-vdW and RPBE are single points on those structures. optB88-vdW is close kin to rev-vdW-DF2, so their agreement shows little, and RPBE has no dispersion, so it binds large fragments too weakly. A star marks what is adsorbed. Each fragment is alone in its cell on a clean face, where a film that grows is crowded and rough. Energies are electronic, with no zero-point energy unless they say so. The slab is Al32Ir32, with its lowest 32 atoms held, in a cell of 1.02 nm² by 25 Å, with a dipole correction. Its k-mesh is 2×2 shifted for structures and 3×3 for energies, which are extrapolated from a Gaussian smearing of 0.2 eV. Each energy had a search for lower electronic states. rev-vdW-DF2's also tested for a magnet, and the other methods have spin only where it found one. Wavenumbers are with the slab held still, so by the reduced mass the stretch of a bond to one of its atoms is too low, by up to about half where that atom is much the lighter. Reactants and products are each at their lowest found, and apart, from runs that aren't among those timed here. Atoms count as bonded within 1.22 times the sum of their covalent radii plus 0.1 Å, and hollows of different stacking aren't told apart.", "search": "The learned potential PET-MAD began 18 scans and 40 guesses with the bonds half made, and refined the lowest, which it also tried at 24 other places. Another learned potential climbed from 32 copies of the lowest tops. DFT tried 2 of the lowest paths, and a lower one may exist. Moves between sites and conformers are taken to be faster than the step. One calculator jumped between all these structures, which is the likely cause of any warning on its trajectory's energy.", "known_errors": ["Against 15 barriers of small molecules on Ru, Rh, Ir and NiAl, derived from measurements (three are those of functionals that match molecular beams, one of them RPBE), the mean absolute error was 0.41 eV (46% of the mean size) in rev-vdW-DF2, 0.50 (55%) in r²SCAN+rVV10, 0.35 (39%) in optB88-vdW and 0.16 (18%) in RPBE. On average rev-vdW-DF2 put the 7 from the gas 0.56 eV (77%) too low, the 5 splittings on the surface 0.29 eV (31%) too low and the 3 recombinations 0.28 eV (22%) too high. In rev-vdW-DF2, 29 differences between them of over 0.2 eV (0.87 on average) were 58% off, and 86% had the right sign. So rev-vdW-DF2 missed our pass mark (0.2 eV and 25%, with differences under 50% off and 85% right in sign). RPBE met it. Trends between faces are barely tested. No measured case had a halogen, a precursor or a large ligand, or was on Mo or a silicide.", "In all 26 whole reactions that were checked against tabulated enthalpies (of metal halides, carbonyls and RuO₄), all four methods put the way from the gaseous precursor to the film too far uphill, by a mean 1.6 to 1.9 eV a molecule (47% to 57% of the mean size). Their spread doesn't show this error, and how it's shared among the steps is unknown.", "A random 162 steps were searched again on PET-MAD alone, about three times as hard and from another seed. In rev-vdW-DF2 its top was over 0.1 eV lower (about 14% of a typical barrier) in 24, and that much higher in 11. Only 10 of the lower ones were converged saddles that lead to the products, and those were at most 0.5 eV lower.", "As a test of the program alone, VASP made r²SCAN+rVV10 single points on the same structures for 1099 steps of smaller fragments without spin. Its barriers differed from our DFT code's by a mean 0.004 eV (0.6% of their mean size), and by at most 0.03."], "outcome": "The top is a saddle that was converged on DFT's forces, with a negative curvature along its mode. DFT relaxations from its two sides gave the structures before and after it. Those could stop at 0.05 eV/Å, so either may be a shelf and no true minimum.", "top_above_the_reactants_eV": {"rev-vdW-DF2": 0.19, "r²SCAN+rVV10": 0.15, "optB88-vdW": 0.23, "RPBE": 0.22, "range": "0.08 eV, 41% of their mean size (0.08 eV without RPBE)"}, "reaction_energy_eV": {"rev-vdW-DF2": 0.13, "r²SCAN+rVV10": 0.06, "optB88-vdW": 0.21, "RPBE": 0.12, "range": "0.15 eV, 115% of their mean size (0.15 eV without RPBE)", "signs": "agree"}, "rates": {"about": "By transition-state theory, at kT/h over the highest in free energy of the top and the two sides, with no tunnelling, diffusion or count of equivalent paths. Where two fragments meet, a constant is per site, and is to be multiplied by both coverages. The adsorbate's atoms vibrate harmonically on a rigid slab, with imaginary modes and those under 50 cm⁻¹ raised to that, which understates the entropy of what is loosely bound.", "°C": [200, 300, 400], "forward": {"rev-vdW-DF2_zero_point_change_to_the_top_eV": -0.01, "rev-vdW-DF2_prefactor_over_the_top_at_300_°C_per_s": "4.4e+12", "log10_rate_constant_per_s": {"rev-vdW-DF2": [10.6, 11.0, 11.3], "r²SCAN+rVV10": [11.1, 11.4, 11.6], "optB88-vdW": [10.2, 10.6, 11.0], "RPBE": [10.4, 10.8, 11.1], "range": [0.9, 0.8, 0.6], "range_without_RPBE": [0.9, 0.8, 0.6]}}, "backward": {"rev-vdW-DF2_zero_point_change_to_the_top_eV": -0.01, "rev-vdW-DF2_prefactor_over_the_top_at_300_°C_per_s": "1.7e+12", "log10_rate_constant_per_s": {"rev-vdW-DF2": [11.6, 11.7, 11.8], "r²SCAN+rVV10": [11.4, 11.5, 11.6], "optB88-vdW": [12.0, 12.1, 12.1], "RPBE": [11.2, 11.4, 11.5], "range": [0.8, 0.7, 0.6], "range_without_RPBE": [0.6, 0.6, 0.5]}}}, "in_rev-vdW-DF2": {"apart": {"Al(C2H5)Cl*": "Al to 2 Al and 2 Ir; Cl to 1 Al", "Al(C2H5)*": "Al to 2 Al and 2 Ir", "Cl*": "Cl to 2 Al and 1 Ir"}, "along_the_path": {"before": {"eV_against_the_top_on_the_structures_mesh": -0.23, "parting_Al1–Cl9_Å": 2.29, "bonded": "Al to 2 Al and 2 Ir; Cl to 1 Al"}, "top": {"eV_against_the_top_on_the_structures_mesh": 0.0, "parting_Al1–Cl9_Å": 2.68, "bonded": "Al to 2 Al and 2 Ir; Cl to 1 Al"}, "after": {"eV_against_the_top_on_the_structures_mesh": -0.07, "parting_Al1–Cl9_Å": 3.3, "bonded": "Al to 2 Al and 2 Ir; Cl to 1 Al and 1 Ir"}}, "at_the_top": {"bonds_to_the_slab_Å": {"Al1–Ir(s)": [2.48, 2.56], "Al1–Al(s)": [2.75, 3.08], "Cl9–Al(s)": [2.42]}, "own_bonds_Å": {"Al1–C2": 1.96, "C2–H3": 1.1, "C2–H4": 1.1, "C2–C5": 1.54, "C5–H6": 1.1, "C5–H7": 1.1, "C5–H8": 1.1, "Al1–Cl9": 2.68}, "bader_charge_e": 0.58, "bader_charges_e": {"Al1": 1.99, "C2": -0.67, "H3": 0.0, "H4": 0.0, "C5": 0.03, "H6": -0.02, "H7": -0.02, "H8": -0.0, "Cl9": -0.74}, "work_function_eV": {"clean": 5.22, "with_it": 4.98}, "d_band_centre_of_the_bonded_atoms_when_clean_eV": -1.69, "largest_move_of_a_slab_atom_Å": 0.15, "wavenumbers_cm-1": "84i 1 62 80 84 114 150 190 220 240 285 594 619 894 928 974 1156 1206 1364 1391 1442 1453 2918 2929 2965 2978 2985", "structure_Å": "Al1 0.00 0.00 1.84; C2 0.42 -0.34 3.73; H3 -0.47 -0.78 4.21; H4 0.60 0.63 4.22; C5 1.64 -1.26 3.88; H6 2.54 -0.83 3.42; H7 1.48 -2.24 3.40; H8 1.88 -1.45 4.94; Cl9 -1.88 1.89 2.13; Al(s) -1.68 0.98 -0.11; Al(s) 1.91 -1.49 -0.05; Ir(s) 1.02 0.99 -0.20; Ir(s) -0.73 -1.44 -0.14"}}, "run_times": ["a search for a fragment's poses with the learned potential PET-MAD (73 atoms): 405 s on 16 vCPUs (AMD EPYC).", "a search for a step's saddles with the learned potential PET-MAD (73 atoms): 391 s on 16 vCPUs (AMD EPYC).", "rev-vdW-DF2 search for a saddle and its ends in our DFT code, with the learned potential PET-MAD choosing the steps (73 atoms): 310 s on 16 vCPUs (AMD EPYC).", "rev-vdW-DF2 relaxation of a slab in our DFT code (64 atoms): 18 s on 16 vCPUs (AMD EPYC).", "rev-vdW-DF2 single point on a slab in our DFT code, with a search for lower electronic states, 3 runs (64 to 73 atoms): 13 to 297 s each on 16 vCPUs (AMD EPYC, Intel Xeon).", "r²SCAN+rVV10 single point on a slab in our DFT code, with a search for lower electronic states, 2 runs (64 to 73 atoms): 79 to 310 s each on 16 vCPUs (AMD EPYC, Intel Xeon).", "optB88-vdW single point on a slab in our DFT code, with a search for lower electronic states, 2 runs (64 to 73 atoms): 30 to 72 s each on 16 vCPUs (AMD EPYC, Intel Xeon).", "RPBE single point on a slab in our DFT code, with a search for lower electronic states, 2 runs (64 to 73 atoms): 19 to 26 s each on 16 vCPUs (AMD EPYC).", "searches for saddles and their ends with a learned potential, and not DFT (73 atoms): 34 s on one shared H100.", "rev-vdW-DF2 force constants of an adsorbate by finite differences in our DFT code, 2 runs (73 atoms): 529 to 874 s each on 16 vCPUs (Intel Xeon)."]}